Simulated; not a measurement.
{"formula": "Ba2In5P5", "space_group": "Pnma", "property": "Bader charges", "method": {"name": "r²SCAN+rVV10, with Bader's analysis of the density", "program": "our DFT code", "known_error": "In our tests on over 100 crystals, our DFT code's and VASP's mean charges of an element differed by 0.01 e in the median, and by about 0.3 e at most, in perchlorates, where our DFT code's match a calculation with all the electrons."}, "notes": ["Sites are numbered by element in the order of the structure's list, and are given only where an element's atoms differ by 0.05 e or more.", "A Bader charge is not an oxidation state: in a salt it's usually smaller, and in an alloy it also counts how the atoms share the space.", "Our own script averages the atoms' charges, and gives any maximum of the density on a bond between two like atoms of a non-metal or metalloid to those atoms."], "caution": "The crystal's structure or ground state is in some doubt; see the notes after the results.", "structure": {"cell": {"a": 17.316, "b": 4.17, "c": 17.519}, "sites": [["Ba", "4c", 0.0196, 0.25, 0.1216], ["Ba", "4c", 0.0415, 0.25, 0.63], ["In", "4c", 0.1576, 0.25, 0.3102], ["In", "4c", 0.1717, 0.25, 0.9412], ["In", "4c", 0.2897, 0.25, 0.6258], ["In", "4c", 0.3134, 0.25, 0.2767], ["In", "4c", 0.3298, 0.25, 0.9725], ["P", "4c", 0.084, 0.25, 0.4412], ["P", "4c", 0.1046, 0.25, 0.8088], ["P", "4c", 0.3025, 0.25, 0.1249], ["P", "4c", 0.3849, 0.25, 0.5116], ["P", "4c", 0.3917, 0.25, 0.7353]], "relaxed_in": "r²SCAN+rVV10", "starting_structure": "a measured one from the Crystallography Open Database"}, "values": {"mean_charges_e": {"Ba": 1.39, "In": 0.68, "P": -1.23}, "charges_of_unlike_sites_e": {"In1": 0.63, "In2": 0.66, "In3": 0.88, "In4": 0.61, "In5": 0.6, "P1": -1.25, "P2": -1.25, "P3": -1.19, "P4": -1.25, "P5": -1.23}, "mean_basin_volumes_Å3": {"Ba": 27.5, "In": 22.4, "P": 29.8}}, "ground_state": {"method": "r²SCAN+rVV10", "program": "our DFT code", "energy_above_hull_meV_per_atom": 0, "magnetic_order": "none"}, "notes_on_the_results": {"notes": ["The remaining notes are on the crystal's structure and ground state.", "At its size, the gap in r²SCAN+rVV10 is typically 20 to 40% too narrow, by our tests, and can be under half the real one."]}, "run_times": {"this_property": ["Our DFT code, r²SCAN+rVV10 single point with Bader charges (48 atoms, 40 k-points): 58 s on 16 vCPUs (AMD EPYC)."]}}